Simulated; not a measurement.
{"formula": "Al3BC", "space_group": "P6_3/mmc", "property": "Seebeck coefficient against doping and temperature", "of": {"carriers": "electrons"}, "method": {"name": "Boltzmann equation at a constant relaxation time, on HSE06's bands with spin–orbit coupling, as our own script fitted them to its levels and r²SCAN's", "program": "The DFT code and BoltzTraP2 26.3.1", "known_error": "In our tests on 16 doped crystals with gaps under 1 eV in r²SCAN, it missed 66 measured coefficients by 20 μV/K in the median, and nine in ten by under 70. Our checks add no k-points between the lines that a note describes, so a value can occasionally be off by several times what they show, above all where many bands cross near an edge, as in a supercell."}, "notes": ["Each mass is that of one parabolic band with as many electrons and the same conductivity or Seebeck coefficient. Those are of the electrons alone, and count the undoped crystal's own among them.", "The values without an axis are for grains of all orientations side by side.", "While one sign of carrier conducts, the coefficient depends on how the relaxation time changes with energy, and not on its length. The second set of values has scattering in proportion to the density of states, which in doped crystals missed measurements by more, nearly always falling short, and sometimes had the wrong sign.", "Doping only moves the Fermi level in the static crystal's bands, which is crude at 10²¹ per cm³. Phonon drag and polarons are left out, and whether the crystal can be so doped or so heated isn't calculated."], "caution": "Some of these results are doubtful; see the notes after them.", "structure": {"cell": {"a": 3.486, "c": 11.474}, "sites": [["Al", "2b", 0, 0, 0.25], ["Al", "4f", "1/3", "2/3", 0.0757], ["B", "2a", 0, 0, 0], ["C", "2c", "1/3", "2/3", 0.25]], "relaxed_in": "r²SCAN", "starting_structure": "a calculated one from the Materials Project"}, "values": {"net_doping_per_cm3": [1e+18, 1e+19, 1e+20, 1e+21], "seebeck_coefficient_microvolt_per_K": {"300 K": [-438, -245, -90, -30], "600 K": [-532, -336, -156, -58], "900 K": [-558, -394, -208, -85]}, "seebeck_coefficient_with_scattering_by_density_of_states_microvolt_per_K": {"300 K": [-389, -199, -58, -6], "600 K": [-479, -284, -111, -12], "900 K": [-517, -334, -149, -24]}, "seebeck_coefficient_by_axis_microvolt_per_K": {"a": {"300 K": [-438, -246, -90, -26], "600 K": [-533, -337, -156, -51], "900 K": [-551, -393, -205, -77]}, "c": {"300 K": [-434, -242, -86, -45], "600 K": [-530, -334, -156, -80], "900 K": [-588, -401, -218, -108]}}, "conductivity_over_relaxation_time_1e18_per_ohm_m_s": {"300 K": [0.11, 1.0, 10, 85], "600 K": [0.1, 1.0, 9.8, 84], "900 K": [0.1, 0.97, 9.5, 83]}, "conductivity_over_relaxation_time_by_axis_1e18_per_ohm_m_s": {"a": {"300 K": [0.13, 1.3, 12, 97], "600 K": [0.12, 1.2, 12, 95], "900 K": [0.13, 1.2, 11, 93]}, "c": {"300 K": [0.064, 0.63, 5.9, 62], "600 K": [0.06, 0.59, 5.7, 62], "900 K": [0.06, 0.58, 5.7, 62]}}, "undoped_seebeck_coefficient_microvolt_per_K": {"600 K": -299, "900 K": -202}, "undoped_seebeck_coefficient_with_scattering_by_density_of_states_microvolt_per_K": {"600 K": -638, "900 K": -428}, "undoped_seebeck_coefficient_by_axis_microvolt_per_K": {"a": {"600 K": -216, "900 K": -137}, "c": {"600 K": -785, "900 K": -592}}, "undoped_conductivity_over_relaxation_time_1e18_per_ohm_m_s": {"600 K": 0.00067, "900 K": 0.03}, "undoped_conductivity_over_relaxation_time_by_axis_1e18_per_ohm_m_s": {"a": {"600 K": 0.00085, "900 K": 0.039}, "c": {"600 K": 0.00029, "900 K": 0.013}}, "undoped_carriers_of_each_sign_per_cm3": {"600 K": 4400000000000000.0, "900 K": 2e+17}, "fermi_level_above_the_conduction_band_bottom_eV": {"300 K": [-0.07, 0.0, 0.11, 0.45], "600 K": [-0.19, -0.07, 0.09, 0.44], "900 K": [-0.33, -0.15, 0.06, 0.43]}, "conductivity_mass_in_electron_masses": {"300 K": [0.27, 0.27, 0.28, 0.33], "600 K": [0.28, 0.28, 0.29, 0.33], "900 K": [0.29, 0.29, 0.3, 0.34]}, "seebeck_mass_in_electron_masses": {"300 K": [0.65, 0.65, 0.68, 1.0], "600 K": [0.68, 0.68, 0.7, 0.99], "900 K": [0.71, 0.72, 0.74, 0.99]}, "highest_power_factor_over_relaxation_time_1e10_W_per_m_K2_s": {"300 K": 8.4, "600 K": 29, "900 K": 60}, "doping_at_that_power_factor_per_cm3": {"300 K": 5e+19, "600 K": 1e+21, "900 K": 1e+21}, "seebeck_coefficient_at_that_power_factor_microvolt_per_K": {"300 K": -128, "600 K": -58, "900 K": -85}, "with_a_coefficient_of_at_least_100_microvolt_per_K": {"highest_power_factor_over_relaxation_time_1e10_W_per_m_K2_s": {"600 K": 25, "900 K": 56}, "doping_at_that_power_factor_per_cm3": {"600 K": 2e+20, "900 K": 6e+20}, "seebeck_coefficient_at_that_power_factor_microvolt_per_K": {"600 K": -122, "900 K": -101}}, "gap_of_these_bands_eV": 0.99}, "ground_state": {"method": "r²SCAN", "program": "dft", "energy_above_hull_meV_per_atom": 8, "magnetic_order": "none"}, "notes_on_the_results": {"notes": ["The bands are r²SCAN's, corrected by a fit to HSE06's own levels at 62 k-points. Near the edges the fit misses a point that is left out of it by about 1 meV, on average.", "The bands have a gap of 0.99 eV, against a gap of 0.70 eV in r²SCAN with spin–orbit coupling.", "Within 0.3 eV of their bottom, the conduction bands have minima at M (3 valleys). Valleys with a barrier of under 15 meV between them count as one. Where two bands cross, the interpolation can make the crossing look like a valley.", "The sums count the calculated bands' states within 1.2 eV of the band edges, with BoltzTraP2's limit on the Fermi function's argument (fd._FD_XMAX) set to 60. For the second set, our script finds the mean squared velocity at each energy in bins of 0.005 meV, on up to eight randomly shifted k-meshes.", "BoltzTraP2 interpolated the bands from 286 k-points that symmetry leaves distinct, and misses further points near the edges by about 2 meV. The crystal's lattice planes lie up to 11.5 Å apart, so each k-point near a band edge was put on a line of 16 across the zone, at right angles to those planes. As a check, the sums were repeated with lines of half as many, and with a Fourier series that is smoother from one line to the next, each time with other random shifts. That changes the given tables of Seebeck coefficients and conductivities by 2% or less, with a coefficient's size taken as at least 86 μV/K and at most 500.", "The undoped crystal's own electrons and holes change the coefficient by 10 μV/K or more up to 10¹⁸ per cm³ at 900 K, and the second set's often at heavier doping and lower temperature too. Those values hang on the gap, and on giving electrons and holes the same relaxation time.", "The undoped values hang on the gap, and the coefficient above all on the assumption that electrons and holes have the same relaxation time. At 600 K they hold only for a perfect crystal, since a real one's defects can outnumber so few carriers. At 300 K so few carriers cross the gap that they aren't given.", "The highest power factor is sought among the dopings of 10¹⁷ to 10²¹ per cm³ that give the coefficient the carriers' own sign, and leave the Fermi level within 0.5 eV of the gap. At 600 and 900 K it is still rising at one of those limits. At 600 and 900 K its coefficient is under 100 μV/K in size, so the carriers' own conduction of heat would leave a poor thermoelectric.", "The remaining notes are on the crystal's structure and ground state.", "The crystal lies 8 meV per atom above another structure of this formula, one from our own calculations in space group Pnma.", "At its size, the gap in r²SCAN is typically 20 to 40% too narrow, by our tests, and can be under half the real one."]}, "run_times": {"this_property": ["r²SCAN+SOC single point with band energies, 4 runs (10 atoms, 243 k-points): from 8 s (bands at 42 k-points) to 15 s (bands at 102 k-points) on 16 vCPUs (Intel Xeon), summing to 46 s.", "Gaussian-process model of a hybrid's correction to the bands, 3 runs: 1 s each on 4 vCPUs (AMD EPYC), summing to 3 s.", "HSE06+SOC single point with band energies, 2 runs (10 atoms, 72 k-points, light settings): 89 s (bands at 20 k-points) and 2.6 min (bands at 28 k-points) on 16 vCPUs (Intel Xeon).", "r²SCAN+SOC single point with band energies (10 atoms, 243 k-points, bands at 140 k-points): 26 s on 16 vCPUs (Intel Xeon).", "BoltzTraP2, band interpolation and Boltzmann transport, 3 runs (10 atoms, 8 bands): from 12 s (206 irreducible k-points) to 16 s (286 irreducible k-points) on 4 vCPUs (AMD EPYC), summing to 43 s.", "BoltzTraP2, band interpolation and search for valleys (10 atoms, 8 bands, 152 irreducible k-points): 5 s on 4 vCPUs (AMD EPYC).", "Together these used 89 vCPU-minutes."]}}